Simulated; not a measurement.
{"formula": "Sr2MnTaO6", "space_group": "C2/m", "property": "Bader charges", "method": {"name": "r²SCAN+U (U = 1.7 eV on Mn), with Bader's analysis of the density", "program": "our DFT code", "known_error": "In our tests on over 100 crystals, our DFT code's and VASP's mean charges of an element differed by 0.01 e in the median, and by about 0.3 e at most, in perchlorates, where our DFT code's match a calculation with all the electrons."}, "notes": ["A Bader charge is not an oxidation state: in a salt it's usually smaller, and in an alloy it also counts how the atoms share the space.", "Our own script averages the atoms' charges, and gives any maximum of the density on a bond between two like atoms of a non-metal or metalloid to those atoms.", "The values leave out spin–orbit coupling.", "The remaining notes are on the crystal's structure and ground state.", "In our tests on oxides, the gap in r²SCAN with a U missed measured ones by 0.5 eV on average, and was about as often too wide as too narrow.", "r²SCAN+U can choose the wrong magnetic order, or give one to a crystal that really has none.", "With a U, an order of the d orbitals can distort a crystal far more than it really does."], "structure": {"cell": {"a": 9.932, "b": 5.487, "c": 5.512, "beta": 123.24}, "sites": [["Sr", "4i", 0.251, 0, 0.758], ["Mn", "2a", 0, 0, 0], ["Ta", "2d", 0, 0.5, 0.5], ["O", "4i", 0.2658, 0, 0.3173], ["O", "8j", 0.027, 0.2462, 0.7808]], "relaxed_in": "r²SCAN+U (U = 1.7 eV on Mn)", "starting_structure": "a calculated one from the Materials Project"}, "values": {"mean_charges_e": {"Sr": 1.63, "Mn": 1.87, "Ta": 2.97, "O": -1.35}, "mean_basin_volumes_Å3": {"Sr": 15.8, "Mn": 7.7, "Ta": 8.8, "O": 12.9}}, "ground_state": {"method": "r²SCAN+U", "program": "our DFT code", "energy_above_hull_meV_per_atom": 0, "magnetic_order": "antiferromagnetic"}, "notes_on_the_results": {"notes": ["The remaining notes are on the crystal's structure and ground state.", "The crystal's relaxation began in space group Fm-3m with 10 atoms in the primitive cell, and didn't keep that symmetry."]}, "run_times": {"this_property": ["Our DFT code, r²SCAN+U single point with Bader charges (20 atoms, 192 k-points, spin-polarised): 82 s on 16 vCPUs (Intel Xeon)."]}}